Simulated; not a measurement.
{"formula": "TiCoAs", "space_group": "Pnma", "property": "surface energy and work function", "of": {"face": "(0 0 1)", "termination": "Co, with As at 0.40 Å beneath it as cut"}, "method": {"name": "r²SCAN on a slab", "program": "dft", "known_error": "In our r²SCAN tests, work functions were 0.2 eV too low on average and up to 0.7 (37 faces of 16 crystals), and five elements' mean surface energies within 21% of measurement; compounds' are untested."}, "notes": ["The slab has no spin, so any moment that Co would take up at the face is left out.", "The surface stress is rough: in our test on one face of a metal, it went from 0.8 to 1.9 N/m with the mesh and the thickness.", "The slab is bare and stoichiometric. A learned potential (PET-OMat) chose its cut and starting positions, from which r²SCAN relaxed it. A reconstruction may have been missed, and no other thickness was tried.", "The remaining notes are on the crystal's structure and ground state.", "r²SCAN puts the magnetic metals Cr, Fe and Co too low in energy beside many of their compounds, so one that has been made can seem unstable, most of all where that element is among its competing phases."], "structure": {"cell": {"a": 6.2, "b": 3.679, "c": 6.989}, "sites": [["Ti", "4c", 0.0242, 0.25, 0.1846], ["Co", "4c", 0.1362, 0.25, 0.5623], ["As", "4c", 0.2614, 0.25, 0.8803]], "relaxed_in": "r²SCAN", "starting_structure": "a calculated one from the Materials Cloud three-dimensional crystals database, as copied in the data set Massive Atomic Diversity", "slab": {"atoms": 24, "thickness_A": 14.0, "surface_cell": {"a": 3.68, "b": 6.2, "gamma": 90.0}}}, "values": {"surface_energy_J_per_m2": 2.24, "work_function_eV": 4.26, "tensile_surface_stress_averaged_over_directions_N_per_m": 2.4, "outer_atoms_move_out_from_slab_middle_A": {"Co": -0.25}}, "ground_state": {"method": "r²SCAN", "program": "dft", "energy_above_hull_meV_per_atom": 95, "magnetic_order": "none"}, "notes_on_the_results": {"notes": ["The cut breaks 17.5 Co–As (2.33 Å), 17.5 Ti–Co (2.73 to 2.96 Å), 8.8 Co–Co (2.64 Å), 8.8 Ti–As (2.59 Å) and 8.8 Ti–Ti (3.18 Å) bonds per nm², for the two new faces together.", "The remaining notes are on the crystal's structure and ground state.", "The crystal lies 95 meV per atom above another structure of this formula, one built by analogy with a form of TiCoSb, in space group F-43m."]}, "run_times": {"this_property": ["The learned potential PET-OMat, first guess at the structure, which DFT may not use (12 atoms): 7 s on 4 vCPUs (Intel Xeon).", "The learned potential PET-OMat, screening and relaxations of candidate slabs, 3 runs (at most 112 atoms): from 61 s (1 face) to 5.5 min (13 faces) on 16 vCPUs, summing to 7.6 min.", "r²SCAN relaxation in a fixed cell, 3 runs (cell with vacuum): from 34 s (24 atoms, 60 k-points, 5 steps) to 98 s (60 atoms, 24 k-points, 6 steps) on 16 vCPUs (AMD EPYC), summing to 3.0 min.", "r²SCAN single point, 6 runs: from 22 s (24 atoms, 135 k-points, cell with vacuum) to 1.9 min (60 atoms, 48 k-points, cell with vacuum) on 16 vCPUs (AMD EPYC), summing to 4.4 min.", "Together these used 4.0 vCPU-hours.", "These runs were for 3 cuts of its faces together."]}}